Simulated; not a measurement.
{"formula": "Ag2GaAlSe4", "space_group": "I-4", "property": "point defect", "of": {"defect": "Se vacancy"}, "method": {"name": "DD-RSH-CAM supercell at one k-point, with the atoms held where r²SCAN+rVV10 left them after a search in PBEsol, and corrected for its size", "program": "VASP 6.6.1, with our DFT code for the band gap and the permittivities, and pydefect 0.10.1 for the correction", "known_error": "Seven anion vacancies' levels were 0.2 eV from measured ones on average."}, "notes": ["Charges from +2 to −2 were calculated, in a supercell of 48 atoms whose images lie 10.9 Å apart. There, at one mean-value k-point, away from Γ, VASP relaxed 13 defect structures with PBEsol, and then, with r²SCAN+rVV10, the best at each charge that the defect held. A relaxation stops, often at its first step in the second functional, once it is predicted to gain under 4 meV more in the first or 8 meV in the second, and that gain is counted. One that runs out of steps may have up to 50 meV left. The size correction (after Kumagai and Oba) uses a static permittivity of 9.2 to 9.4 by axis.", "Only the nearest neighbours are listed, so longer bonds may be left out.", "The remaining notes are on the crystal's structure and ground state.", "r²SCAN+rVV10 puts Cu's and Ag's filled d levels too high, so such a compound's gap is typically 0.6 to 1.1 eV too narrow, and can close."], "caution": "Some of these results are doubtful; see the notes after them.", "structure": {"cell": {"a": 5.985, "c": 10.886}, "sites": [["Ag", "2a", 0, 0, 0], ["Ag", "2c", 0, 0.5, 0.25], ["Ga", "2b", 0, 0, 0.5], ["Al", "2d", 0, 0.5, 0.75], ["Se", "8g", 0.2163, 0.2509, 0.6259]], "relaxed_in": "r²SCAN+rVV10", "starting_structure": "a calculated one from the Open Quantum Materials Database"}, "values": {"host_band_gap_eV": 2.41, "stable_charges": [2, 0, -1, -2], "transition_levels": [{"charges": "+2/0", "above_valence_band_eV": 1.01, "below_conduction_band_eV": 1.4}, {"charges": "0/-1", "above_valence_band_eV": 1.9, "below_conduction_band_eV": 0.51}, {"charges": "-1/-2", "above_valence_band_eV": 2.41, "below_conduction_band_eV": 0.0}]}, "ground_state": {"method": "r²SCAN+rVV10", "program": "our DFT code", "energy_above_hull_meV_per_atom": 1, "magnetic_order": "none"}, "notes_on_the_results": {"notes": ["VASP then ran DD-RSH-CAM on six of the defect's structures and on the perfect cell, with the atoms held. Those are the states that were stable in r²SCAN or might become so, and the hybrid hasn't tested any other charge. The valence-band top is the perfect cell's highest level, moved by r²SCAN's step from its k-point to the true top, and the gap of 2.4 eV is DD-RSH-CAM's by our DFT code. DD-RSH-CAM's share of exact exchange falls from 100% at short range to 15% at long range, which is the inverse of the crystal's electronic permittivity, and is half way between at 0.4 Å.", "As the Fermi level rises through the gap, the defect's charge goes from +2 to 0, then −1, then −2. (+2/0) lies 1.01 eV above the valence-band top and 1.40 eV below the conduction-band bottom. It takes more than one electron at once (negative U), and there the charge +1 lies 0.78 eV higher. (0/−1) lies 1.90 eV above the valence-band top and 0.51 eV below the conduction-band bottom. (−1/−2) lies 2.41 eV above the valence-band top and 0.00 eV below the conduction-band bottom.", "Counting from the valence-band top, the study from r²SCAN+rVV10's energies, in HSE06's gap of 1.9 eV, has (+2/0) at 0.40 eV; (0/−1) at 1.47 eV. That puts (+2/0) 1.48 eV and (0/−1) 0.41 eV below HSE06's conduction-band bottom.", "At a charge of +2, its nearest Al (at first 2.39 Å away) moves about 0.9 Å outwards, its nearest Ga (at first 2.41 Å away) moves about 0.8 Å outwards, and its 2 nearest Ag (at first 2.64 Å away) move about 0.7 Å outwards. At a charge of 0, one Ag atom nearby moves 1.3 Å towards the site, and then has 1 Ag at 2.69 Å, 2 Se at 2.77 to 2.92 Å, 1 Ga at 2.82 Å and 1 Al at 2.90 Å, while one other Ag atom moves 1.3 Å towards the site. At a charge of −1, with one unpaired electron and 40% of the atoms' spin on one Ga and one Al, one Ag atom nearby moves 1.4 Å towards the site, and then has 1 Ag at 2.68 Å, 1 Al at 2.73 Å, 2 Se at 2.77 to 2.97 Å and 1 Ga at 2.85 Å, while one other Ag atom moves 1.3 Å towards the site. At a charge of −2, one Ag atom nearby moves 1.5 Å towards the site, and then has 1 Ga at 2.62 Å, 1 Al at 2.64 Å, 2 Ag at 2.70 to 3.17 Å and 2 Se at 2.83 to 3.20 Å, while one other Ag atom moves 1.0 Å towards the site.", "That near the conduction-band bottom, and at so high a charge, (−1/−2) may not lie in the gap at all, given the error of the correction for the cell's size."]}, "run_times": {"this_property": ["Our DFT code, r²SCAN DFPT permittivity and Born charges with their ground state (8 atoms, 128 k-points, further k-points of its own for the field's response): 2.1 min on 4 vCPUs (Intel Xeon 6975P-C).", "Our DFT code, RPA@r²SCAN dielectric matrix at one q-point with its ground state (8 atoms, 4 k-points, 813 empty bands, 150 eV screening cutoff): 12 s on 16 vCPUs (AMD EPYC).", "Our DFT code, DD-RSH-CAM single point (8 atoms, 75 k-points): 53 s on 16 vCPUs (AMD EPYC).", "Our DFT code, DD-RSH-CAM's screened stand-in single point with band energies (8 atoms, 75 k-points, bands at 2 k-points): 81 s on 16 vCPUs (AMD EPYC).", "Our DFT code, r²SCAN single point, 2 runs (8 atoms): 8 s (4×4×4 k-mesh) and 15 s (200 k-points) on 4 vCPUs (AMD EPYC).", "Our DFT code, r²SCAN single point with band energies, 3 runs (8 atoms): from 9 s (4×4×4 k-mesh, bands at 3 k-points) to 21 s (4×4×4 k-mesh, bands at 62 k-points) on 4 vCPUs (AMD EPYC), summing to 40 s.", "Our DFT code, HSE06 single point with band energies (8 atoms, 75 k-points, bands at 2 k-points): 57 s on 16 vCPUs (AMD EPYC).", "Our DFT code, r²SCAN DFPT Γ-point phonons, permittivity and Born charges with their ground state (8 atoms, 128 k-points, further k-points of its own for the field's response): 78 s on 16 vCPUs (AMD EPYC).", "pydefect, finite-size charge corrections, 22 runs: 2 to 3 s each on 4 vCPUs, summing to 48 s.", "Its runs, timed or not, include those on the perfect crystal, and the semilocal search for the defect's structures."]}}